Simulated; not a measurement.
{"formula": "AgMnF6", "space_group": "I4/mmm", "property": "orbital make-up of the electronic states", "method": {"name": "r²SCAN+U (U = 1.7 eV on Mn), with Löwdin's projections of the states", "program": "our DFT code", "known_error": "In our tests on eleven compounds of Cr to Ni, VASP's U, which acts on other orbitals than our DFT code's, gave the d states 1 to 9 points more of the valence edge, in one made the lowest empty state another band's, and moved the d states' centre up by up to 0.4 eV and the anion's p down by up to 0.6 in the five where those were compared, while another choice of orbitals often changes a share by 10 to 60% of itself."}, "notes": ["Our DFT code projects the states on free atoms' orbitals, made orthogonal by Löwdin's method, and our own script averages over energy, so counts and shares are approximate.", "A shell's centre is the mean energy of the middle 80% of its filled states, over all its element's atoms, and its marks are the means around their 10% and 90% points. Its count includes its share of the bonds, so a formally empty shell has one too.", "What a shell has below the lowest energy that is counted, as in the 2s bands of N, O and F, is left out, so its count can be short.", "Energies are from the valence-band top, and states are counted down to −12 eV. A shell may have gaps between its marks, so its centre is a mean and needn't be a level. Weight in a distant band can pull a mark far out, and the centre too.", "The U lowers the filled states of the shell that it acts on and raises the empty ones, so these figures depend on its size.", "The shares of the highest filled and the lowest empty state are means over any states that are degenerate with them. Those within 0.3 eV can differ, since a flatter band nearby can outweigh that state.", "The rest of the states lies in shells that aren't named, such as most elements' outer s, or in no orbital, as between the atoms. Most metals' empty p shells aren't projected on, so their neighbours' counts and shares take in part of that weight.", "The remaining notes are on the crystal's structure and ground state.", "r²SCAN+U can choose the wrong magnetic order, or give one to a crystal that really has none."], "caution": "The crystal's structure or ground state is in some doubt; see the notes after the results.", "structure": {"cell": {"a": 5.533, "c": 8.3}, "sites": [["Ag", "2a", 0, 0, 0], ["Mn", "2b", 0, 0, 0.5], ["F", "4e", 0, 0, 0.2845], ["F", "8h", 0.2661, 0.2661, 0]], "relaxed_in": "r²SCAN+U (U = 1.7 eV on Mn)", "starting_structure": "a calculated one from the Alexandria database"}, "values": {"filled_shells": {"Ag 4d": {"electrons_per_atom": 9.1, "centre_eV": -2.44, "lower_mark_eV": -5.1, "upper_mark_eV": -0.7}, "Mn 3d": {"electrons_per_atom": 4.6, "centre_eV": -4.12, "lower_mark_eV": -5.7, "upper_mark_eV": -1.0}, "F 2p": {"electrons_per_atom": 5.6, "centre_eV": -2.86, "lower_mark_eV": -5.4, "upper_mark_eV": -1.1}}, "shares_within_0.3_eV_of_the_valence_band_top_percent": {"Ag 4d": 61, "F 2p": 34, "Mn 3d": 3, "the rest": 3}, "shares_within_0.3_eV_of_the_conduction_band_bottom_percent": {"Ag 4d": 65, "Mn 3d": 16, "F 2p": 14, "the rest": 5}, "shares_of_the_highest_filled_state_percent": {"Ag 4d": 59, "F 2p": 39, "the rest": 3}, "shares_of_the_lowest_empty_state_percent": {"Ag 4d": 67, "Mn 3d": 19, "F 2p": 8, "the rest": 5}}, "ground_state": {"method": "r²SCAN+U", "program": "our DFT code", "energy_above_hull_meV_per_atom": 58, "magnetic_order": "antiferromagnetic"}, "notes_on_the_results": {"notes": ["The remaining notes are on the crystal's structure and ground state.", "The crystal's relaxation began in space group Fm-3m with 8 atoms in the primitive cell, and didn't keep that symmetry.", "The crystal lies 58 meV per atom above another structure of this formula, one from our own calculations in space group P-1.", "Against the structure on which the magnetic orders were first compared, the lowest one's relaxation strains the crystal by up to 3.1% and shifts atoms by up to 0.09 Å.", "The electrons with a U may settle in several states, and this is the lowest that a search found in this cell.", "The crystal has moments on Ag, which has no U, and in our tests on such compounds so narrow a gap in r²SCAN+U was typically a seventh of HSE06's."]}, "run_times": {"this_property": ["Our DFT code, r²SCAN+U single point with density of states (16 atoms, 144 k-points, 700-point k-mesh for the density of states, spin-polarised): 50 s on 16 vCPUs (AMD EPYC)."]}}